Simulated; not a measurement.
{"formula": "C12H8F6O3", "space_group": "P-1", "property": "electric field gradients and quadrupole couplings", "method": {"name": "r²SCAN+rVV10", "program": "dft", "known_error": "In our tests on 74 crystals, 83 quadrupole couplings of various elements lay typically 10% from the measured ones, and within 25% four times in five, though small ones can be far off."}, "notes": ["The gradients are for atoms at rest. Vzz is the tensor's principal value of largest size. A coupling is the size of eQVzz/h, for the isotope's tabulated quadrupole moment Q (Stone, IAEA, INDC(NDS)-0833, 2021). A site's number counts its element's sites in the structure's order.", "Our tests had no ²H. Where water or a CH₃, NH₃ or NH₄ group turns, a measured coupling is an average, and can be far smaller.", "The remaining notes are on the crystal's structure and ground state.", "In a crystal of molecules, the gap in r²SCAN+rVV10 was typically 35 to 45% narrower than by G₀W₀ in our tests."], "caution": "Some of these results are doubtful; see the notes after them.", "structure": {"cell": {"a": 4.736, "b": 9.384, "c": 13.342, "alpha": 75.05, "beta": 83.05, "gamma": 77.61}, "sites": [["C", "2i", 0.0115, 0.4985, 0.3283], ["C", "2i", 0.0199, 0.4454, 0.2387], ["C", "2i", 0.0566, 0.918, 0.7808], ["C", "2i", 0.1506, 0.6107, 0.3343], ["C", "2i", 0.1579, 0.6681, 0.7334], ["C", "2i", 0.1808, 0.5078, 0.1494], ["C", "2i", 0.2266, 0.7559, 0.8035], ["C", "2i", 0.2534, 0.6735, 0.6323], ["C", "2i", 0.3094, 0.6721, 0.2453], ["C", "2i", 0.324, 0.6203, 0.1546], ["C", "2i", 0.3906, 0.1978, 0.9349], ["C", "2i", 0.4286, 0.7704, 0.5546], ["H", "2i", 0.1375, 0.6482, 0.405], ["H", "2i", 0.1922, 0.4727, 0.0776], ["H", "2i", 0.2311, 0.2313, 0.8766], ["H", "2i", 0.2902, 0.695, 0.9532], ["H", "2i", 0.2812, 0.169, 1.0117], ["H", "2i", 0.422, 0.76, 0.2474], ["H", "2i", 0.4551, 0.765, 0.7903], ["H", "2i", 0.4457, 0.8971, 0.08], ["O", "2i", 0.1542, 0.5753, 0.5926], ["O", "2i", 0.1541, 0.6859, 0.9068], ["O", "2i", 0.4772, 0.679, 0.0649], ["F", "2i", 0.1201, 0.9967, 0.685], ["F", "2i", 0.117, 0.9899, 0.8489], ["F", "2i", 0.2331, 0.0754, 0.2084], ["F", "2i", 0.2601, 0.8873, 0.4943], ["F", "2i", 0.4038, 0.3067, 0.5101], ["F", "2i", 0.3984, 0.1743, 0.3988]], "relaxed_in": "r²SCAN+rVV10", "starting_structure": "a measured one from the Crystallography Open Database"}, "values": {"sites": {"C1": {"Vzz_1e21_V_per_m2": -3.43, "asymmetry": 0.86}, "C2": {"Vzz_1e21_V_per_m2": 1.94, "asymmetry": 0.59}, "C3": {"Vzz_1e21_V_per_m2": -4.55, "asymmetry": 0.05}, "C4": {"Vzz_1e21_V_per_m2": 2.56, "asymmetry": 0.23}, "C5": {"Vzz_1e21_V_per_m2": 1.08, "asymmetry": 0.63}, "C6": {"Vzz_1e21_V_per_m2": 1.79, "asymmetry": 0.39}, "C7": {"Vzz_1e21_V_per_m2": 2.68, "asymmetry": 0.75}, "C8": {"Vzz_1e21_V_per_m2": 2.95, "asymmetry": 0.44}, "C9": {"Vzz_1e21_V_per_m2": 1.94, "asymmetry": 0.28}, "C10": {"Vzz_1e21_V_per_m2": -3.4, "asymmetry": 0.42}, "C11": {"Vzz_1e21_V_per_m2": 4.78, "asymmetry": 0.09}, "C12": {"Vzz_1e21_V_per_m2": -3.53, "asymmetry": 0.08}, "H1": {"Vzz_1e21_V_per_m2": 2.91, "asymmetry": 0.06, "isotope": "2H", "quadrupole_coupling_size_MHz": 0.201, "highest_NQR_line_MHz": 0.154}, "H2": {"Vzz_1e21_V_per_m2": 2.85, "asymmetry": 0.06, "isotope": "2H", "quadrupole_coupling_size_MHz": 0.197, "highest_NQR_line_MHz": 0.151}, "H3": {"Vzz_1e21_V_per_m2": 2.7, "asymmetry": 0.08, "isotope": "2H", "quadrupole_coupling_size_MHz": 0.186, "highest_NQR_line_MHz": 0.143}, "H4": {"Vzz_1e21_V_per_m2": 3.54, "asymmetry": 0.17, "isotope": "2H", "quadrupole_coupling_size_MHz": 0.244, "highest_NQR_line_MHz": 0.194}, "H5": {"Vzz_1e21_V_per_m2": 2.78, "asymmetry": 0.1, "isotope": "2H", "quadrupole_coupling_size_MHz": 0.192, "highest_NQR_line_MHz": 0.149}, "H6": {"Vzz_1e21_V_per_m2": 2.92, "asymmetry": 0.09, "isotope": "2H", "quadrupole_coupling_size_MHz": 0.202, "highest_NQR_line_MHz": 0.156}, "H7": {"Vzz_1e21_V_per_m2": 2.58, "asymmetry": 0.05, "isotope": "2H", "quadrupole_coupling_size_MHz": 0.178, "highest_NQR_line_MHz": 0.136}, "H8": {"Vzz_1e21_V_per_m2": 2.71, "asymmetry": 0.08, "isotope": "2H", "quadrupole_coupling_size_MHz": 0.188, "highest_NQR_line_MHz": 0.145}, "O1": {"Vzz_1e21_V_per_m2": 14.6, "asymmetry": 0.37, "Vzz_axis": "at 35° to its shortest bond (to C)", "isotope": "17O", "quadrupole_coupling_size_MHz": 9.06, "highest_NQR_line_MHz": 2.65}, "O2": {"Vzz_1e21_V_per_m2": 17.3, "asymmetry": 0.93, "Vzz_axis": "at 48° to the line to its nearest atom, an H", "isotope": "17O", "quadrupole_coupling_size_MHz": 10.7, "highest_NQR_line_MHz": 2.86}, "O3": {"Vzz_1e21_V_per_m2": 17.1, "asymmetry": 0.83, "Vzz_axis": "at 30° to its shortest bond (to C)", "isotope": "17O", "quadrupole_coupling_size_MHz": 10.6, "highest_NQR_line_MHz": 2.87}, "F1": {"Vzz_1e21_V_per_m2": 27.2, "asymmetry": 0.03}, "F2": {"Vzz_1e21_V_per_m2": 27.0, "asymmetry": 0.03}, "F3": {"Vzz_1e21_V_per_m2": 26.8, "asymmetry": 0.01}, "F4": {"Vzz_1e21_V_per_m2": 27.5, "asymmetry": 0.05}, "F5": {"Vzz_1e21_V_per_m2": 27.6, "asymmetry": 0.05}, "F6": {"Vzz_1e21_V_per_m2": 27.5, "asymmetry": 0.04}}}, "ground_state": {"method": "r²SCAN+rVV10", "program": "dft", "energy_above_hull_meV_per_atom": 282, "magnetic_order": "none"}, "notes_on_the_results": {"notes": ["By Löwdin's projections, O1's p orbital along the axis of Vzz holds 1.27 electrons, and the two across it 1.68 each on average; O2's p orbital along the axis of Vzz holds 1.30 electrons, and the two across it 1.80 each on average; O3's p orbital along the axis of Vzz holds 1.26 electrons, and the two across it 1.72 each on average. These counts move charge from anions to cations, so they compare only between sites with like neighbours, and to about 0.03 electron. In our tests such counts followed large changes of a gradient, but not always those of about 10%.", "Where the asymmetry is near 1, Vzz's sign and axis say little.", "The remaining notes are on the crystal's structure and ground state.", "Its volume ends 6% smaller than in the measured structure from which it began. The calculation leaves out thermal and zero-point expansion."]}, "run_times": {"this_property": ["r²SCAN+rVV10 single point with electric field gradients (58 atoms, 80 k-points): 35 s on 16 vCPUs (AMD EPYC).", "r²SCAN+rVV10 single point (58 atoms, 80 k-points): 33 s on 16 vCPUs (AMD EPYC).", "Together these used 18 vCPU-minutes."]}}